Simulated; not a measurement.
{"formula": "La2RuSn4", "space_group": "Amm2", "property": "orbital make-up of the electronic states", "method": {"name": "r²SCAN, with Löwdin's projections of the states", "program": "our DFT code", "known_error": "In our tests on 61 crystals, our DFT code and VASP agreed within 0.05 eV on a centre and 1 point on a share nine times in ten, but another choice of orbitals often changes a share by 10 to 60% of itself, and typically moves a centre by 0.1 eV, or by 0.3 for an early metal's d and 0.7 for a metal's p."}, "notes": ["Our DFT code projects the states on free atoms' orbitals, made orthogonal by Löwdin's method, and our own script averages over energy, so counts and shares are approximate.", "A shell's centre is the mean energy of the middle 80% of its filled states, over all its element's atoms, and its marks are the means around their 10% and 90% points. Its count includes its share of the bonds, so a formally empty shell has one too.", "Energies are from the Fermi level, and states are counted down to −12 eV, or −17 for La 5d, Sn 5s and Sn 5p. A shell may have gaps between its marks, so its centre is a mean and needn't be a level. Weight in a distant band can pull a mark far out, and the centre too.", "Densities of states are of both spins, and are converged to about 5%, except beside narrow peaks and in dips. Those at the Fermi level are averaged over about 0.1 eV, so beside a steep edge they take in its tail.", "The rest of the states lies in shells that aren't named, such as most elements' outer s, or in no orbital, as between the atoms. Most metals' empty p shells aren't projected on, so their neighbours' counts and shares take in part of that weight.", "The d shell of La is wide enough to take in part of the neighbours' states, so its weight in the filled states and at the Fermi level can be too high.", "The f shell of La is empty in the free atom, so its count is mixed in from other states, and its weight in the filled states and at the Fermi level depends much on the projection.", "These states are calculated without spin–orbit coupling, which would split Sn 5p."], "structure": {"cell": {"a": 4.628, "b": 4.716, "c": 17.349}, "sites": [["La", "2a", 0, 0, 0], ["La", "2b", 0.5, 0, 0.2073], ["Ru", "2a", 0, 0, 0.7969], ["Sn", "2a", 0, 0, 0.3634], ["Sn", "2a", 0, 0, 0.6482], ["Sn", "2b", 0.5, 0, 0.535], ["Sn", "2b", 0.5, 0, 0.8642]], "relaxed_in": "r²SCAN", "starting_structure": "a calculated one from the Materials Project"}, "values": {"filled_shells": {"La 5d": {"electrons_per_atom": 2.2, "centre_eV": -2.07, "lower_mark_eV": -6.9, "upper_mark_eV": -0.3}, "La 4f": {"electrons_per_atom": 0.1, "centre_eV": -1.38, "lower_mark_eV": -4.6, "upper_mark_eV": -0.2}, "Ru 4d": {"electrons_per_atom": 7.6, "centre_eV": -2.1, "lower_mark_eV": -4.0, "upper_mark_eV": -0.6}, "Sn 5s": {"electrons_per_atom": 1.4, "centre_eV": -7.35, "lower_mark_eV": -8.9, "upper_mark_eV": -4.1}, "Sn 5p": {"electrons_per_atom": 2.6, "centre_eV": -2.39, "lower_mark_eV": -5.7, "upper_mark_eV": -0.6}}, "states_at_the_fermi_level_per_eV_per_atom": 0.72, "mean_states_per_eV_per_atom_in_ranges_from_the_fermi_level": {"−1.5 to 0 eV": 0.78, "−0.3 to 0 eV": 0.58, "0 to 0.3 eV": 0.64, "0 to 1.5 eV": 0.53}, "shares_at_the_fermi_level_percent": {"Sn 5p": 33, "La 5d": 29, "Ru 4d": 26, "Sn 5s": 5, "La 4f": 4, "the rest": 3}, "states_at_the_fermi_level_per_eV_per_atom_of_its_element": {"La 5d": 0.72, "La 4f": 0.11, "Ru 4d": 1.32, "Sn 5s": 0.062, "Sn 5p": 0.42}}, "ground_state": {"method": "r²SCAN", "program": "our DFT code", "energy_above_hull_meV_per_atom": 42, "magnetic_order": "none"}, "notes_on_the_results": {"notes": ["Within 1.5 eV of the Fermi level the density of states, per eV and atom and averaged over about 0.1 eV, is highest (1.29) at −1.40 eV. It stays above half of that from −2.73 to −1.18 eV, which reaches beyond those 1.5 eV. Within 1.5 eV of the Fermi level it is lowest (0.36) at +1.05 eV.", "The remaining notes are on the crystal's structure and ground state.", "The crystal lies 42 meV per atom above another structure of this formula, one built by analogy in space group Pnma."]}, "run_times": {"this_property": ["Our DFT code, r²SCAN single point with density of states (7 atoms, 8×8×8 k-mesh, 3,150-point k-mesh for the density of states): 59 s on 16 vCPUs (AMD EPYC)."]}}